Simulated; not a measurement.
{"formula": "RbBePuSe3", "space_group": "P2_1/m", "property": "band gap", "method": {"name": "HSE06, without phonons or spin–orbit coupling", "program": "dft", "known_error": "We have no test on such magnets, and in our tests on four magnetic dioxides of actinides HSE06 missed the measured gap by 0.3 eV on average."}, "notes": ["HSE06 with spin–orbit coupling isn't set up here for magnets.", "Spin–orbit coupling, which is left out, splits a partly filled f shell, and may change this gap markedly.", "The remaining notes are on the crystal's structure and ground state.", "A partly filled 5f shell has several states in r²SCAN, and a calculation can end in one that is up to 0.1 eV per atom above the lowest, with another gap and another ranking of the magnetic orders.", "r²SCAN puts the filled 5f levels of plutonium too high and the empty ones too low, so the real gap may be much wider than r²SCAN's.", "r²SCAN+rVV10 can choose the wrong magnetic order, or give one to a crystal that really has none."], "caution": "Some of these results are doubtful; see the notes after them.", "structure": {"cell": {"a": 9.542, "b": 4.061, "c": 9.451, "beta": 107.25}, "sites": [["Rb", "2e", 0.1985, 0.25, 0.2351], ["Be", "2e", 0.0737, 0.25, 0.6068], ["Pu", "2e", 0.6687, 0.25, 0.1512], ["Se", "2e", 0.1119, 0.25, 0.8463], ["Se", "2e", 0.5402, 0.25, 0.8324], ["Se", "2e", 0.8361, 0.25, 0.4729]], "relaxed_in": "r²SCAN+rVV10", "starting_structure": "a calculated one from the Alexandria database"}, "values": {"band_gap_eV": 2.11, "gap_type": "direct", "valence_top_at": "Γ", "conduction_bottom_at": "Γ", "least_direct_gap_eV": 2.11, "band_gap_with_spin_orbit_eV": null}, "ground_state": {"method": "r²SCAN+rVV10", "program": "dft", "energy_above_hull_meV_per_atom": 62, "band_gap_eV": 0.69, "band_gap_with_spin_orbit_eV": 0.63, "magnetic_order": "ferromagnetic", "kind_of_order_is_decided_in_this_method": false}, "notes_on_the_results": {"notes": ["Both edges belong to the majority spin.", "HSE06's state is the lower of two that were found with the d or f orbitals filled differently, by 8 meV per atom.", "The remaining notes are on the crystal's structure and ground state.", "The ground state's moments on plutonium are the spins alone, without the orbital moments that spin–orbit coupling brings. The real moments on plutonium, and their order, may be quite different, or they may vanish.", "The magnetic order is undecided, since the lowest states are too close to rank with confidence."]}, "run_times": {"this_property": ["HSE06 single point with band energies, 2 runs (12 atoms, 30 k-points, bands at 8 k-points, spin-polarised): 14 to 18 min each on 16 vCPUs (Intel Xeon).", "PBEsol+U single point, 2 runs (12 atoms, 12 k-points, spin-polarised): 20 to 46 s each on 4 vCPUs (Intel Xeon).", "PBEsol+U search for the lowest filling of the orbitals (12 atoms, 12 k-points, spin-polarised, light settings): 2.1 min on 4 vCPUs (Intel Xeon).", "Together these used 8.9 vCPU-hours."]}}